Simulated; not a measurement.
{"series": "recombinative desorption, as the cover of the other sites changes (reaction: H* + H* → H₂(g); crystal: Ge; face: (001)-2×1; strain: strained by +1.5% in its plane; at neighbouring atoms of two dimers in one row (Ge–H and Ge–H))", "what_changes": "the cover of the other sites", "about": "These values are gathered from the members' own records, and the series may have further members that aren't given here. A pair of members is compared in the methods that have both. The methods disagree on it if two put it in opposite orders, each by more than any stated margin, and it's otherwise too close to tell if one is within that margin. Signs are counted likewise. A percentage is null where the mean size is within the margin. Agreement between methods doesn't show that they're right.", "quantities": [{"quantity": "the barrier from the lowest earlier minimum on the surface to the saddle, in eV", "methods_and_checks": [{"for": ["H"], "about": "Plane-wave PAW DFT on slabs in the DFT code, with no zero-point terms. A learned potential proposed the structures, r²SCAN+rVV10 converged them, and any other method is a single point on those. This sort of step missed our check against measurements. Against 6 measured barriers to the desorption of H₂ from Si, Ge and diamond, and of HCl and HBr from Ge, with zero-point terms added and the lowest of our mechanisms for each, r²SCAN+rVV10 was off by 0.33 eV on average (15% of their mean size), and too high in 4. On the same structures the error was 0.34 eV (15%) in HSE06-D3(BJ), 0.43 eV (19%) in rev-vdW-DF2, 0.49 eV (21%) in RPBE. Of 8 differences over 0.3 eV between those cases, r²SCAN+rVV10 had the right sign in 8, and was off by 0.63 eV (39%) on average. Most of the references rest on desorption peaks with an assumed prefactor, and are uncertain by about 15%. The largest misses, on diamond, are each for one mechanism. RPBE has no dispersion term, so can put a state that dispersion binds, as it does a large adsorbed molecule, far too high. The methods' agreement is therefore also counted without it. A value “on a cluster” is a hybrid's on the slab, corrected to the named method on a cluster that is cut from it, and so isn't independent of that hybrid's."}, {"for": ["none"], "about": "Plane-wave PAW DFT on slabs in the DFT code, with no zero-point terms. A learned potential proposed the structures, r²SCAN+rVV10 converged them, and any other method is a single point on those. This sort of step missed our check against measurements. Against 6 measured barriers to the desorption of H₂ from Si, Ge and diamond, and of HCl and HBr from Ge, with zero-point terms added and the lowest of our mechanisms for each, r²SCAN+rVV10 was off by 0.33 eV on average (15% of their mean size), and too high in 4. On the same structures the error was 0.34 eV (15%) in HSE06-D3(BJ), 0.43 eV (19%) in rev-vdW-DF2, 0.49 eV (21%) in RPBE. Of 8 differences over 0.3 eV between those cases, r²SCAN+rVV10 had the right sign in 8, and was off by 0.63 eV (39%) on average. Most of the references rest on desorption peaks with an assumed prefactor, and are uncertain by about 15%. The largest misses, on diamond, are each for one mechanism. RPBE has no dispersion term, so can put a state that dispersion binds, as it does a large adsorbed molecule, far too high. The methods' agreement is therefore also counted without it."}], "members": [{"member": "H", "r²SCAN+rVV10": 1.69, "HSE06-D3(BJ)": 1.76, "rev-vdW-DF2": 1.38, "RPBE": 1.44, "ωB97M-V on a cluster": 2.24}, {"member": "none", "r²SCAN+rVV10": 1.58, "HSE06-D3(BJ)": 1.66, "rev-vdW-DF2": 1.3, "RPBE": 1.35}], "agreement": {"margin": 0.03, "all methods but RPBE and ωB97M-V on a cluster": {"on_each_member's_sign": {"agree": 2, "disagree": 0}, "on_each_pair's_order": {"agree": 1, "disagree": 0}}, "all methods": {"on_each_member's_sign": {"agree": 2, "disagree": 0}, "on_each_pair's_order": {"agree": 1, "disagree": 0}}, "HSE06-D3(BJ) against r²SCAN+rVV10": {"on_each_member's_sign": {"agree": 2, "disagree": 0}, "on_each_pair's_order": {"agree": 1, "disagree": 0}, "mean_difference": 0.075, "mean_absolute_difference_as_percent_of_the_mean_size": 4.6, "mean_absolute_difference_in_changes_between_members_as_percent_of_their_mean_size": 9.1}, "rev-vdW-DF2 against r²SCAN+rVV10": {"on_each_member's_sign": {"agree": 2, "disagree": 0}, "on_each_pair's_order": {"agree": 1, "disagree": 0}, "mean_difference": -0.295, "mean_absolute_difference_as_percent_of_the_mean_size": 18.0, "mean_absolute_difference_in_changes_between_members_as_percent_of_their_mean_size": 27.3}, "RPBE against r²SCAN+rVV10": {"on_each_member's_sign": {"agree": 2, "disagree": 0}, "on_each_pair's_order": {"agree": 1, "disagree": 0}, "mean_difference": -0.24, "mean_absolute_difference_as_percent_of_the_mean_size": 14.7, "mean_absolute_difference_in_changes_between_members_as_percent_of_their_mean_size": 18.2}}}, {"quantity": "the largest rise on the whole way from the reactants to the products, any desorption included, in eV", "methods_and_checks": [{"for": ["H"], "about": "Plane-wave PAW DFT on slabs in the DFT code, with no zero-point terms. A learned potential proposed the structures, r²SCAN+rVV10 converged them, and any other method is a single point on those. This sort of step missed our check against measurements. Against 6 measured barriers to the desorption of H₂ from Si, Ge and diamond, and of HCl and HBr from Ge, with zero-point terms added and the lowest of our mechanisms for each, r²SCAN+rVV10 was off by 0.33 eV on average (15% of their mean size), and too high in 4. On the same structures the error was 0.34 eV (15%) in HSE06-D3(BJ), 0.43 eV (19%) in rev-vdW-DF2, 0.49 eV (21%) in RPBE. Of 8 differences over 0.3 eV between those cases, r²SCAN+rVV10 had the right sign in 8, and was off by 0.63 eV (39%) on average. Most of the references rest on desorption peaks with an assumed prefactor, and are uncertain by about 15%. The largest misses, on diamond, are each for one mechanism. RPBE has no dispersion term, so can put a state that dispersion binds, as it does a large adsorbed molecule, far too high. The methods' agreement is therefore also counted without it. A value “on a cluster” is a hybrid's on the slab, corrected to the named method on a cluster that is cut from it, and so isn't independent of that hybrid's."}, {"for": ["none"], "about": "Plane-wave PAW DFT on slabs in the DFT code, with no zero-point terms. A learned potential proposed the structures, r²SCAN+rVV10 converged them, and any other method is a single point on those. This sort of step missed our check against measurements. Against 6 measured barriers to the desorption of H₂ from Si, Ge and diamond, and of HCl and HBr from Ge, with zero-point terms added and the lowest of our mechanisms for each, r²SCAN+rVV10 was off by 0.33 eV on average (15% of their mean size), and too high in 4. On the same structures the error was 0.34 eV (15%) in HSE06-D3(BJ), 0.43 eV (19%) in rev-vdW-DF2, 0.49 eV (21%) in RPBE. Of 8 differences over 0.3 eV between those cases, r²SCAN+rVV10 had the right sign in 8, and was off by 0.63 eV (39%) on average. Most of the references rest on desorption peaks with an assumed prefactor, and are uncertain by about 15%. The largest misses, on diamond, are each for one mechanism. RPBE has no dispersion term, so can put a state that dispersion binds, as it does a large adsorbed molecule, far too high. The methods' agreement is therefore also counted without it."}], "members": [{"member": "H", "r²SCAN+rVV10": 1.69, "HSE06-D3(BJ)": 1.76, "rev-vdW-DF2": 1.38, "RPBE": 1.44, "ωB97M-V on a cluster": 2.24}, {"member": "none", "r²SCAN+rVV10": 1.58, "HSE06-D3(BJ)": 1.66, "rev-vdW-DF2": 1.3, "RPBE": 1.35}], "agreement": {"margin": 0.03, "all methods but RPBE and ωB97M-V on a cluster": {"on_each_member's_sign": {"agree": 2, "disagree": 0}, "on_each_pair's_order": {"agree": 1, "disagree": 0}}, "all methods": {"on_each_member's_sign": {"agree": 2, "disagree": 0}, "on_each_pair's_order": {"agree": 1, "disagree": 0}}, "HSE06-D3(BJ) against r²SCAN+rVV10": {"on_each_member's_sign": {"agree": 2, "disagree": 0}, "on_each_pair's_order": {"agree": 1, "disagree": 0}, "mean_difference": 0.075, "mean_absolute_difference_as_percent_of_the_mean_size": 4.6, "mean_absolute_difference_in_changes_between_members_as_percent_of_their_mean_size": 9.1}, "rev-vdW-DF2 against r²SCAN+rVV10": {"on_each_member's_sign": {"agree": 2, "disagree": 0}, "on_each_pair's_order": {"agree": 1, "disagree": 0}, "mean_difference": -0.295, "mean_absolute_difference_as_percent_of_the_mean_size": 18.0, "mean_absolute_difference_in_changes_between_members_as_percent_of_their_mean_size": 27.3}, "RPBE against r²SCAN+rVV10": {"on_each_member's_sign": {"agree": 2, "disagree": 0}, "on_each_pair's_order": {"agree": 1, "disagree": 0}, "mean_difference": -0.24, "mean_absolute_difference_as_percent_of_the_mean_size": 14.7, "mean_absolute_difference_in_changes_between_members_as_percent_of_their_mean_size": 18.2}}}, {"quantity": "the reaction energy, in eV", "methods_and_checks": [{"for": ["H"], "about": "Plane-wave PAW DFT on slabs in the DFT code, with no zero-point terms. A learned potential proposed the structures, r²SCAN+rVV10 converged them, and any other method is a single point on those. This sort of step missed our check against measurements. Against 6 measured barriers to the desorption of H₂ from Si, Ge and diamond, and of HCl and HBr from Ge, with zero-point terms added and the lowest of our mechanisms for each, r²SCAN+rVV10 was off by 0.33 eV on average (15% of their mean size), and too high in 4. On the same structures the error was 0.34 eV (15%) in HSE06-D3(BJ), 0.43 eV (19%) in rev-vdW-DF2, 0.49 eV (21%) in RPBE. Of 8 differences over 0.3 eV between those cases, r²SCAN+rVV10 had the right sign in 8, and was off by 0.63 eV (39%) on average. Most of the references rest on desorption peaks with an assumed prefactor, and are uncertain by about 15%. The largest misses, on diamond, are each for one mechanism. RPBE has no dispersion term, so can put a state that dispersion binds, as it does a large adsorbed molecule, far too high. The methods' agreement is therefore also counted without it. A value “on a cluster” is a hybrid's on the slab, corrected to the named method on a cluster that is cut from it, and so isn't independent of that hybrid's."}, {"for": ["none"], "about": "Plane-wave PAW DFT on slabs in the DFT code, with no zero-point terms. A learned potential proposed the structures, r²SCAN+rVV10 converged them, and any other method is a single point on those. This sort of step missed our check against measurements. Against 6 measured barriers to the desorption of H₂ from Si, Ge and diamond, and of HCl and HBr from Ge, with zero-point terms added and the lowest of our mechanisms for each, r²SCAN+rVV10 was off by 0.33 eV on average (15% of their mean size), and too high in 4. On the same structures the error was 0.34 eV (15%) in HSE06-D3(BJ), 0.43 eV (19%) in rev-vdW-DF2, 0.49 eV (21%) in RPBE. Of 8 differences over 0.3 eV between those cases, r²SCAN+rVV10 had the right sign in 8, and was off by 0.63 eV (39%) on average. Most of the references rest on desorption peaks with an assumed prefactor, and are uncertain by about 15%. The largest misses, on diamond, are each for one mechanism. RPBE has no dispersion term, so can put a state that dispersion binds, as it does a large adsorbed molecule, far too high. The methods' agreement is therefore also counted without it."}], "members": [{"member": "H", "r²SCAN+rVV10": 1.63, "HSE06-D3(BJ)": 1.68, "rev-vdW-DF2": 1.37, "RPBE": 1.26}, {"member": "none", "r²SCAN+rVV10": 1.04, "HSE06-D3(BJ)": 0.98, "rev-vdW-DF2": 0.65, "RPBE": 0.5}], "agreement": {"margin": 0.03, "all methods but RPBE": {"on_each_member's_sign": {"agree": 2, "disagree": 0}, "on_each_pair's_order": {"agree": 1, "disagree": 0}}, "all methods": {"on_each_member's_sign": {"agree": 2, "disagree": 0}, "on_each_pair's_order": {"agree": 1, "disagree": 0}}, "HSE06-D3(BJ) against r²SCAN+rVV10": {"on_each_member's_sign": {"agree": 2, "disagree": 0}, "on_each_pair's_order": {"agree": 1, "disagree": 0}, "mean_difference": -0.005, "mean_absolute_difference_as_percent_of_the_mean_size": 4.1, "mean_absolute_difference_in_changes_between_members_as_percent_of_their_mean_size": 18.6}, "rev-vdW-DF2 against r²SCAN+rVV10": {"on_each_member's_sign": {"agree": 2, "disagree": 0}, "on_each_pair's_order": {"agree": 1, "disagree": 0}, "mean_difference": -0.325, "mean_absolute_difference_as_percent_of_the_mean_size": 24.3, "mean_absolute_difference_in_changes_between_members_as_percent_of_their_mean_size": 22.0}, "RPBE against r²SCAN+rVV10": {"on_each_member's_sign": {"agree": 2, "disagree": 0}, "on_each_pair's_order": {"agree": 1, "disagree": 0}, "mean_difference": -0.455, "mean_absolute_difference_as_percent_of_the_mean_size": 34.1, "mean_absolute_difference_in_changes_between_members_as_percent_of_their_mean_size": 28.8}}}]}